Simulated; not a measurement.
{"formula": "Cu2CdSnSe4", "space_group": "I-42m", "property": "relaxed structure and ground state", "method": {"name": "RPBE", "program": "dft", "in_general": "The crystal is relaxed with density functional theory in a plane-wave PAW code, using RPBE, a GGA functional, with spin. DFT starts from a learned potential's guess (PET-MAD or PET-OMat) where that lies near the starting structure, and from the starting structure too where the guess goes far. A few collinear magnetic orders are tried wherever a moment survives, and the relaxation keeps the starting symmetry unless such an order lowers it. All this is at 0 K, for perfectly ordered crystals, without zero-point energy, spin–orbit coupling, a Hubbard U or long-range dispersion forces."}, "values": {"volume_Å3_per_atom": 26.42, "density_g_per_cm3": 5.3, "formation_energy_eV_per_atom": -0.343, "band_gap_eV": 0.0, "magnetic_order": "none"}, "structure": {"cell": {"a": 5.995, "c": 11.763}, "sites": [["Cu", "4d", 0, 0.5, 0.25], ["Cd", "2a", 0, 0, 0], ["Sn", "2b", 0, 0, 0.5], ["Se", "8i", 0.244, 0.244, 0.3598]], "relaxed_in": "RPBE", "starting_structure": "a measured one from the Crystallography Open Database", "before_relaxation": {"space_group": "I-42m", "cell": {"a": 5.834, "c": 11.404}, "sites": [["Cu", "4d", 0, 0.5, 0.25], ["Cd", "2a", 0, 0, 0], ["Sn", "2b", 0, 0, 0.5], ["Se", "8i", 0.2379, 0.2379, 0.3624]]}}, "measured": ["Measured at an unlisted temperature: a = 5.834 Å and c = 11.404 Å (Olekseyuk et al., Journal of Alloys and Compounds 340, 141, 2002; COD 1531985). The relaxed volume is 8.9% larger. In the measured cell, the relaxed fractional coordinates put every atom within 0.06 Å of its measured place."], "notes_on_the_results": {"notes": ["Relaxed Cu₂CdSnSe₄: space group I-42m, 8 atoms in the primitive cell, 26.42 Å³ per atom, 5.30 g/cm³", "Neighbours: Cu has 4 Se at 2.48 Å [CuSe₄ tetrahedron, angles 106 to 117°]. Cd has 4 Se at 2.73 Å [CdSe₄ tetrahedron]. Sn has 4 Se at 2.65 Å [SnSe₄ tetrahedron, angles 103 to 113°]. Se has 2 Cu at 2.48 Å, 1 Sn at 2.65 Å and 1 Cd at 2.73 Å.", "Formation energy: −0.343 eV per atom, from fcc Cu (space group Fm-3m), hcp Cd (space group P6_3/mmc), grey Sn (space group Fd-3m) and trigonal Se (space group P3_121).", "Magnetism: no moments. No lower state came from starting with parallel spins.", "Band gap (RPBE): none, or under 0.05 eV, as the valence and conduction bands touch or nearly do. They are at most 0.01 eV apart, and the search goes no further. The density of states at the Fermi level, averaged over about 0.1 eV, is under 0.02 per eV per atom."]}, "run_times": {"this_calculation": ["RPBE single point, 5 runs (8 atoms): from 10 s (147 k-points, light settings) to 26 s (432 k-points) on 4 vCPUs (Intel Xeon), summing to 89 s.", "RPBE relaxation (8 atoms, 200 k-points, 5 steps): 51 s on 4 vCPUs (Intel Xeon).", "RPBE single point with band energies, 2 runs (8 atoms, 200 k-points): 19 s (bands at 3 k-points) and 22 s (bands at 112 k-points) on 4 vCPUs (Intel Xeon).", "RPBE single point with band energies (8 atoms, 200 k-points, bands at 301 k-points): 21 s on 16 vCPUs (Intel Xeon).", "Together these used 18 vCPU-minutes."]}}